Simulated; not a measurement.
{"formula": "ScHf2Ni9", "space_group": "R-3m", "property": "orbital make-up of the electronic states", "method": {"name": "r²SCAN, with Löwdin's projections of the states", "program": "our DFT code", "known_error": "In our tests on 61 crystals, our DFT code and VASP agreed within 0.05 eV on a centre and 1 point on a share nine times in ten, but another choice of orbitals often changes a share by 10 to 60% of itself, and typically moves a centre by 0.1 eV, or by 0.3 for an early metal's d and 0.7 for a metal's p."}, "notes": ["Our DFT code projects the states on free atoms' orbitals, made orthogonal by Löwdin's method, and our own script averages over energy, so counts and shares are approximate.", "A shell's centre is the mean energy of the middle 80% of its filled states, over all its element's atoms, and its marks are the means around their 10% and 90% points. Its count includes its share of the bonds, so a formally empty shell has one too.", "Energies are from the Fermi level, and states are counted down to −12 eV, or −17 for Sc 3d and Hf 5d. A shell may have gaps between its marks, so its centre is a mean and needn't be a level. Weight in a distant band can pull a mark far out, and the centre too.", "Densities of states are of both spins, and are converged to about 5%, except beside narrow peaks and in dips. Those at the Fermi level are averaged over about 0.1 eV, so beside a steep edge they take in its tail.", "The rest of the states lies in shells that aren't named, such as most elements' outer s, or in no orbital, as between the atoms. Most metals' empty p shells aren't projected on, so their neighbours' counts and shares take in part of that weight.", "The d shell of Sc is wide enough to take in part of the neighbours' states, so its weight in the filled states and at the Fermi level can be too high.", "These states are calculated without spin–orbit coupling, which would split Hf 5d."], "caution": "The crystal's structure or ground state is in some doubt; see the notes after the results.", "values": {"filled_shells": {"Sc 3d": {"electrons_per_atom": 1.8, "centre_eV": -2.33, "lower_mark_eV": -4.7, "upper_mark_eV": -0.4}, "Hf 5d": {"electrons_per_atom": 3.2, "centre_eV": -2.96, "lower_mark_eV": -5.1, "upper_mark_eV": -0.8}, "Ni 3d": {"electrons_per_atom": 8.8, "centre_eV": -2.13, "lower_mark_eV": -3.8, "upper_mark_eV": -0.6}}, "states_at_the_fermi_level_per_eV_per_atom": 0.81, "mean_states_per_eV_per_atom_in_ranges_from_the_fermi_level": {"−1.5 to 0 eV": 1.75, "−0.3 to 0 eV": 1.13, "0 to 0.3 eV": 0.6, "0 to 1.5 eV": 0.78}, "shares_at_the_fermi_level_percent": {"Ni 3d": 75, "Hf 5d": 9, "Sc 3d": 4, "the rest": 12}, "states_at_the_fermi_level_per_eV_per_atom_of_its_element": {"Sc 3d": 0.41, "Hf 5d": 0.44, "Ni 3d": 0.81}}, "structure": {"cell": {"a": 4.779, "c": 23.437}, "sites": [["Sc", "3a", 0, 0, 0], ["Hf", "6c", 0, 0, 0.1382], ["Ni", "3b", 0, 0, 0.5], ["Ni", "6c", 0, 0, 0.3339], ["Ni", "18h", 0.1644, 0.8356, 0.2489]], "relaxed_in": "r²SCAN", "starting_structure": "a calculated one from the Alexandria database"}, "ground_state": {"method": "r²SCAN", "program": "our DFT code", "energy_above_hull_meV_per_atom": 62, "magnetic_order": "ferromagnetic", "kind_of_order_is_decided_in_this_method": false}, "notes_on_the_results": {"notes": ["Within 1.5 eV of the Fermi level the density of states, per eV and atom and averaged over about 0.1 eV, is highest (2.42) at −1.30 eV. Within 1.5 eV of the Fermi level it is lowest (0.51) at +0.40 eV.", "The remaining notes are on the crystal's structure and ground state.", "Another structure of this formula, one built by analogy in space group R-3m too but with its atoms arranged differently, lies 52 meV per atom below the crystal.", "The magnetic order is undecided, since the lowest states are too close to rank with confidence. DFT often gives a metal weak moments that the real one lacks, so this one's may not be real."]}, "run_times": {"this_property": ["Our DFT code, r²SCAN single point with density of states (12 atoms, 9×9×9 k-mesh, 16×16×16 k-mesh for the density of states, spin-polarised): 79 s on 16 vCPUs (AMD EPYC)."]}}